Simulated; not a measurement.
{"step": "BHCl* → BH* + Cl*", "face": "Rh(111)", "about": "Part of a network of reactions for the thermal atomic layer deposition of Rh on itself. The slab was cut from the crystal at rev-vdW-DF2's lattice (a = 3.811 Å), and is 6.6 Å thick, with its lowest 50% of atoms held. In rev-vdW-DF2's tests of this slab with Cl, CO and an adatom, a finer k-mesh than the energies' moved an energy of adsorption by up to 0.01 eV (0.6%), a wider cell (where the site was the same) by 0.04 eV (2.1%), and more held layers by 0.06 eV (3.0%), where the percentages are of those energies' mean size. The clean slab has no moment in rev-vdW-DF2, but r²SCAN+rVV10 has a magnetic state that is 3 meV an atom lower, which isn't used.", "method": "Plane-wave PAW DFT in our DFT code. rev-vdW-DF2 made the structures and vibrations, from starts that learned potentials proposed, and r²SCAN+rVV10, optB88-vdW and RPBE are single points on those structures. optB88-vdW is close kin to rev-vdW-DF2, so their agreement shows little, and RPBE has no dispersion, so it binds large fragments too weakly. A star marks what is adsorbed. Each fragment is alone in its cell on a clean face, where a film that grows is crowded and rough. Energies are electronic, with no zero-point energy unless they say so. The slab is Rh64, with its lowest 32 atoms held, in a cell of 1.01 nm² by 22.5 Å, with a dipole correction. Its k-mesh is 2×2 shifted for structures and 3×3 shifted for energies, which are extrapolated from a Gaussian smearing of 0.2 eV. Each energy had a search for lower electronic states. rev-vdW-DF2's also tested for a magnet, and the other methods have spin only where it found one. Wavenumbers are with the slab held still, so by the reduced mass the stretch of a bond to one of its atoms is too low, by up to about half where that atom is much the lighter. Reactants and products are each at their lowest found, and apart, from runs that aren't among those timed here. Atoms count as bonded within 1.22 times the sum of their covalent radii plus 0.1 Å, and hollows of different stacking aren't told apart.", "search": "The learned potential PET-MAD began 36 scans and 80 guesses with the bonds half made, and refined the lowest, which it also tried at 24 other places. Another learned potential climbed from 32 copies of the lowest tops. DFT tried 2 of the lowest paths, and a lower one may exist. Moves between sites and conformers are taken to be faster than the step. One calculator jumped between all these structures, which is the likely cause of any warning on its trajectory's energy.", "known_errors": ["Against 15 barriers of small molecules on Ru, Rh, Ir and NiAl, derived from measurements (three are those of functionals that match molecular beams, one of them RPBE), the mean absolute error was 0.41 eV (46% of the mean size) in rev-vdW-DF2, 0.50 (55%) in r²SCAN+rVV10, 0.35 (39%) in optB88-vdW and 0.16 (18%) in RPBE. On average rev-vdW-DF2 put the 7 from the gas 0.56 eV (77%) too low, the 5 splittings on the surface 0.29 eV (31%) too low and the 3 recombinations 0.28 eV (22%) too high. In rev-vdW-DF2, 29 differences between them of over 0.2 eV (0.87 on average) were 58% off, and 86% had the right sign. So rev-vdW-DF2 missed our pass mark (0.2 eV and 25%, with differences under 50% off and 85% right in sign). RPBE met it. Trends between faces are barely tested. No measured case had a halogen, a precursor or a large ligand, or was on Mo or a silicide.", "A random 162 steps were searched again on PET-MAD alone, about three times as hard and from another seed. In rev-vdW-DF2 its top was over 0.1 eV lower (about 14% of a typical barrier) in 24, and that much higher in 11. Only 10 of the lower ones were converged saddles that lead to the products, and those were at most 0.5 eV lower.", "As a test of the program alone, VASP made r²SCAN+rVV10 single points on the same structures for 1099 steps of smaller fragments without spin. Its barriers differed from our DFT code's by a mean 0.004 eV (0.6% of their mean size), and by at most 0.03."], "outcome": "The top is a saddle that was converged on DFT's forces, with a negative curvature along its mode. DFT relaxations from its two sides gave the structures before and after it. Those could stop at 0.05 eV/Å, so either may be a shelf and no true minimum.", "top_above_the_reactants_eV": {"rev-vdW-DF2": 0.1, "r²SCAN+rVV10": 0.07, "optB88-vdW": 0.13, "RPBE": 0.16, "range": "0.09 eV, 78% of their mean size (0.06 eV without RPBE)"}, "reaction_energy_eV": {"rev-vdW-DF2": -0.83, "r²SCAN+rVV10": -0.98, "optB88-vdW": -0.77, "RPBE": -0.69, "range": "0.29 eV, 35% of their mean size (0.21 eV without RPBE)", "signs": "agree"}, "rates": {"about": "By transition-state theory, at kT/h over the highest in free energy of the top and the two sides, with no tunnelling, diffusion or count of equivalent paths. Where two fragments meet, a constant is per site, and is to be multiplied by both coverages. The adsorbate's atoms vibrate harmonically on a rigid slab, with imaginary modes and those under 50 cm⁻¹ raised to that, which understates the entropy of what is loosely bound.", "°C": [200, 300, 400], "forward": {"rev-vdW-DF2_zero_point_change_to_the_top_eV": -0.02, "rev-vdW-DF2_prefactor_over_the_top_at_300_°C_per_s": "3.1e+12", "log10_rate_constant_per_s": {"rev-vdW-DF2": [11.6, 11.7, 11.9], "r²SCAN+rVV10": [11.9, 12.0, 12.1], "optB88-vdW": [11.2, 11.4, 11.6], "RPBE": [11.0, 11.3, 11.5], "range": [0.9, 0.7, 0.6], "range_without_RPBE": [0.7, 0.6, 0.5]}}, "backward": {"rev-vdW-DF2_zero_point_change_to_the_top_eV": -0.01, "rev-vdW-DF2_prefactor_over_the_top_at_300_°C_per_s": "8.7e+12", "log10_rate_constant_per_s": {"rev-vdW-DF2": [3.1, 4.8, 6.0], "r²SCAN+rVV10": [1.8, 3.7, 5.1], "optB88-vdW": [3.4, 5.0, 6.2], "RPBE": [4.0, 5.6, 6.7], "range": [2.2, 1.9, 1.6], "range_without_RPBE": [1.6, 1.3, 1.1]}}}, "in_rev-vdW-DF2": {"apart": {"BHCl*": "B to 2 Rh; Cl to 1 Rh", "BH*": "B to 3 Rh", "Cl*": "Cl to 3 Rh"}, "along_the_path": {"before": {"eV_against_the_top_on_the_structures_mesh": -0.08, "parting_B1–Cl3_Å": 1.91, "bonded": "B to 2 Rh; Cl to 1 Rh"}, "top": {"eV_against_the_top_on_the_structures_mesh": 0.0, "parting_B1–Cl3_Å": 2.01, "bonded": "B to 3 Rh; Cl to 2 Rh"}, "after": {"eV_against_the_top_on_the_structures_mesh": -0.74, "parting_B1–Cl3_Å": 3.09, "bonded": "B to 3 Rh; Cl to 3 Rh"}}, "at_the_top": {"bonds_to_the_slab_Å": {"B1–Rh(s)": [2.05, 2.14, 2.45], "Cl3–Rh(s)": [2.46, 2.69]}, "own_bonds_Å": {"B1–H2": 1.21, "B1–Cl3": 2.01}, "bader_charge_e": -0.05, "bader_charges_e": {"B1": 0.94, "H2": -0.55, "Cl3": -0.44}, "work_function_eV": {"clean": 5.43, "with_it": 5.34}, "d_band_centre_of_the_bonded_atoms_when_clean_eV": -1.77, "largest_move_of_a_slab_atom_Å": 0.09, "wavenumbers_cm-1": "81i 80 134 242 318 486 557 794 2500", "structure_Å": "B1 0.00 0.00 1.58; H2 0.66 0.27 2.55; Cl3 -1.88 -0.32 2.23; Rh(s) 1.61 1.03 0.05; Rh(s) -1.08 1.07 0.07; Rh(s) 0.29 -1.33 0.04; Rh(s) -2.45 -1.33 0.07"}}, "run_times": ["a search for a fragment's poses with the learned potential PET-MAD (67 atoms): 157 s on 16 vCPUs (AMD EPYC).", "a search for a step's saddles with the learned potential PET-MAD (67 atoms): 1,530 s on 16 vCPUs (AMD EPYC).", "rev-vdW-DF2 search for a saddle and its ends in our DFT code, with the learned potential PET-MAD choosing the steps, 2 runs (67 atoms): 479 to 2,464 s each on 16 vCPUs (AMD EPYC, Intel Xeon).", "rev-vdW-DF2 relaxation of a slab in our DFT code (64 atoms): 27 s on 16 vCPUs (AMD EPYC).", "rev-vdW-DF2 single point on a slab in our DFT code, with a search for lower electronic states, 3 runs (64 to 67 atoms): 21 to 254 s each on 16 vCPUs (AMD EPYC).", "r²SCAN+rVV10 single point on a slab in our DFT code, with a search for lower electronic states, 2 runs (64 to 67 atoms): 103 to 209 s each on 16 vCPUs (AMD EPYC, Intel Xeon).", "optB88-vdW single point on a slab in our DFT code, with a search for lower electronic states, 2 runs (64 to 67 atoms): 43 to 48 s each on 16 vCPUs (AMD EPYC).", "RPBE single point on a slab in our DFT code, with a search for lower electronic states, 2 runs (64 to 67 atoms): 26 to 31 s each on 16 vCPUs (AMD EPYC).", "searches for saddles and their ends with a learned potential, and not DFT (67 atoms): 16 s on one shared H100.", "rev-vdW-DF2 force constants of an adsorbate by finite differences in our DFT code (67 atoms): 309 s on 16 vCPUs (Intel Xeon)."]}